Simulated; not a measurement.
{"subject": "A step of wet etching: the Ge–Ge bond of Ge(OH)₂F–GeH₃, attacked in water by peracetic acid, as an oxidant, with 3 further water molecules", "context": "The cluster is a free molecule that stands for one site of germanium, with no lattice to hold it. The etchant is met in mixtures of HF, H₂O₂ and acetic acid. Clusters and etchants are crossed systematically, so this needn't be a workable etch, and one step's rate isn't a film's etch rate.", "cluster_smiles": "[OH][Ge:1]([OH])([F])[GeH3:2]", "etchant_smiles": "[OH:3][O:4]C(C)=O", "numbered_atoms": "1 is the centre, 2 leaves it, and 3 or an atom like it attacks, and parts from 4. Protons on N, O, S and halogens are free to move, so the names are of the starting forms.", "total_charge": 0, "method": {"search": "A learned potential (OrbMol-v2), with a correction for the solvent that we fitted to DFT, searched at random for the complexes, intermediates and saddles, with protons passing directly or by way of the other molecules. It kept only paths on which the named etchant breaks the named bond, though a water may bind the centre too, and which leave the cluster's other bonds whole. So an attack by another of the molecules, on another bond or on a capping group may be faster. Most of that search ran on a quicker network that we taught to copy the potential, which then refined the lowest. All structures are closed shells, so no path by way of radicals, or of the solid's own electrons and holes, was searched.", "structures_and_vibrations": "B3LYP-D4 in PySCF, in a C-PCM continuum of water with SMD's radii (but at least 2 Å for metals), then converged the lowest candidates, followed each saddle downhill to both its ends by relaxations in short steps, and gave the vibrations, by differences of its forces. Its basis is def2-SVP on H to F, and def2-TZVP on heavier atoms without the main groups' f functions, with diffuse functions on N, chalcogens and halogens. Every structure, vibration and energy here is from DFT or beyond. ", "energies": "Final energies are single points by PySCF, in the def2-TZVPD basis with density fitting, in SMD's continuum of water at 25 °C, with SMD18's radii for Br and I and at least 2 Å for each metal. Elements past Kr have def2's scalar-relativistic core potentials, and there is no other relativity, no spin–orbit coupling and no counterpoise correction. The second continuum is C-PCM, with 1.2 times the van der Waals radii (1.32 Å for H, and at least 2.4 Å for metals) and no surface tensions. The values in a vacuum are on the same structures. There most ions with two or more negative charges don't bind their last electrons, which only the basis holds in. CCSD(T) is a composite estimate of its basis limit in a vacuum, with ωB97M-V's solvation energy added: Hartree–Fock in quadruple zeta, MP2's correlation extrapolated from triple and quadruple zeta (both by PySCF), and Psi4's DLPNO-CCSD(T) less its local MP2 in triple zeta, with its normal cut-offs, but for a tight one on pairs and looser ones on triples. The bases are jun-cc-pV(n+d)Z for H, B to F and Al to Cl, cc-pwCVnZ for the d block, and aug-cc-pwCVnZ less its highest diffuse shell for the heavier p block, with core potentials from Cu on. The d block's outer cores and the heavier p block's d shells are correlated, and other cores are frozen. On 14 small reactions of ours, the local approximation was 0.014 eV (0.6% of their mean size) from canonical CCSD(T) on average, and at most 0.04 eV (3%), and bound every complex a little too weakly.", "charges_and_bond_orders": "Charges, Wiberg's bond orders (both in intrinsic atomic orbitals) and frontier levels are ωB97M-V's in SMD. Atoms are numbered by their lines in that point's own structure, and angles are in degrees.", "free_energies": "A free energy adds to each method's energy the zero-point and thermal terms of a rigid rotor and harmonic oscillator, with Grimme's free-rotor entropy for soft modes, at 1 mol/L. Each state is the lowest arrangement that was found for it, with no symmetry number or entropy of conformers, so values are for one bond. Changes of conformer and of hydrogen bonds, the moves of protons away from an intermediate's centre or within the reactants' and products' complexes, and a metal's uptake of water are all taken to be fast.", "barriers_and_rates": "The barrier is the largest rise in free energy along the path, from the separate reactants, their complex, or any intermediate that is reached before that rise's top. B3LYP-D4, with estimated thermal terms, judges which minima off the path are so reached. But where such a minimum seemed deep enough to raise the barrier, and its way in lay within about 30 kJ/mol of that top, ωB97M-V at 25 °C settles it for all methods. Every method's barrier is along the path that is lowest by ωB97M-V, which needn't be its own lowest. Rates are Eyring's, with no tunnelling or recrossing. The continuum is that of pure water at 25 °C at every temperature, which is a rough stand-in for a hot or concentrated bath, and its own entropy is counted in the energy. Bringing molecules together costs a gas's entropy here, so a barrier from the separate reactants probably grows too fast with temperature, by roughly 15 kJ/mol in 100 K, and these rates give no reliable activation energy."}, "known_errors": "These calculations missed their check against measurements, in every method. On 31 measured rates of molecules in water, ωB97M-V's barriers are 13 kJ/mol (17%) off on average, which is over a hundredfold in rate. It orders 49 of 53 clearly different pairs of molecules' rates rightly, but its differences are about as far off as the measured ones are large. Against 19 etch rates of Si, Ge and their compounds, each taken as one site's barrier, it's 27 kJ/mol (30%) off, and orders only 16 of 21 clear pairs rightly, so it doesn't predict selectivities. Its 22 activation energies are 30 kJ/mol (51%) too low on average. No molecule tested an oxidation, fluoride's attack on Si, or any bond of Si or Ge but Si–O, and nothing tested HfO₂, ZrO₂, a low-k film or any III–V compound but AlN. For bonds of Ge, ωB97M-V rightly makes SiGe slower than Si in TMAH, but with a barrier 40 kJ/mol (46%) too high. That of Ge in H₂O₂ is 57 (83%) too high, which wrongly makes it slower than Si there, though it really etches far faster. In our oxidations by peroxides, ωB97M-V is on average 14 kJ/mol (about 12% of the barrier) above CCSD(T) at 100 highest saddles whose O–O is over 1.7 Å, by up to 49, but on average level with it at 292 shorter ones. So a barrier with a long O–O is probably too high, and its choice between two mechanisms with unlike O–O lengths is unreliable. The products' complex is the lowest oxidised form that was found, which may lie further steps beyond the last saddle. In our own tests, three new searches in place of the one, with an earlier and less thorough way of following them up, moved 102 barriers by 4 kJ/mol (6%) on average, 13 of them by over 10, and by at most 26. Converging and vibrating the structures again in a triple-zeta basis on every atom moved 21 smaller cases' barriers by 1.2 kJ/mol (1.4%) on average, and by at most 4. The forces leave out the grid's response. Adding it, on a finer grid, moved 34 structures' free energies by 0.3 kJ/mol on average (0.4% of a typical barrier), and by at most 3.", "separate_reactants": {"about": "The zero of every level is the cluster alone at 1 mol/L, and the etchant together with its waters at 1 mol/L, each in the continuum.", "cluster": {"centre": "Ge2", "centre's_charge": 1.41, "centre's_neighbours": [{"atoms": "Ge2–Ge5", "group": "GeH₃, which leaves", "length_ang": 2.443, "bond_order": 0.9, "charge": 0.3}, {"atoms": "Ge2–O1", "group": "OH", "length_ang": 1.79, "bond_order": 0.78, "charge": -0.87, "hydrogen_bonds_accepted": 0, "angle_from_the_leaving_atom": 120}, {"atoms": "Ge2–O3", "group": "OH", "length_ang": 1.791, "bond_order": 0.78, "charge": -0.87, "hydrogen_bonds_accepted": 0, "angle_from_the_leaving_atom": 121}, {"atoms": "Ge2–F4", "group": "F", "length_ang": 1.803, "bond_order": 0.58, "charge": -0.61, "hydrogen_bonds_accepted": 0, "angle_from_the_leaving_atom": 109}], "highest_filled_eV": -10.371, "lowest_empty_eV": 0.717}, "etchant_with_its_waters": {"molecules": "C₂H₄O₃ + 3 H₂O", "highest_filled_eV": -11.032}}, "mechanism": "oxidation in several steps", "lowest_path_found": [{"point": "the reactants' complex", "molecules": "Ge₂H₅O₂F + C₂H₄O₃ + 3 H₂O", "free_energy_at_25_C_kJ_per_mol": {"ωB97M-V": 18.0, "PBE0-D3(BJ)": 15.4, "r²SCAN-D4": 14.5, "LC-ωPBE-D3(BJ)": 17.7, "ωB97M-V in C-PCM": 24.8}, "energy_without_thermal_terms_by_ωB97M-V_kJ_per_mol": -45.2, "centre": "Ge2", "centre's_charge": 1.38, "centre's_neighbours": [{"atoms": "Ge2–Ge5", "group": "GeH₃, which leaves", "length_ang": 2.44, "bond_order": 0.92, "charge": 0.31}, {"atoms": "Ge2–O1", "group": "OH", "length_ang": 1.795, "bond_order": 0.77, "charge": -0.84, "hydrogen_bonds_accepted": 1, "angle_from_the_leaving_atom": 113}, {"atoms": "Ge2–O3", "group": "OH", "length_ang": 1.792, "bond_order": 0.77, "charge": -0.85, "hydrogen_bonds_accepted": 1, "angle_from_the_leaving_atom": 120}, {"atoms": "Ge2–F4", "group": "F", "length_ang": 1.795, "bond_order": 0.6, "charge": -0.6, "hydrogen_bonds_accepted": 0, "angle_from_the_leaving_atom": 112}]}, {"point": "saddle 1", "what": "Between the two ends of its descents, Ge2–O6 forms, H23 moves from O12 to O1 and H25 moves from O6 to O12.", "unstable_mode_per_cm": "271i", "that_mode_mostly_changes": ["O6–H25", "O12–H25"], "free_energy_at_25_C_kJ_per_mol": {"ωB97M-V": 59.9, "PBE0-D3(BJ)": 60.1, "r²SCAN-D4": 47.5, "LC-ωPBE-D3(BJ)": 62.9, "ωB97M-V in C-PCM": 63.3}, "energy_without_thermal_terms_by_ωB97M-V_kJ_per_mol": 7.9, "centre": "Ge2", "centre's_charge": 1.36, "centre's_neighbours": [{"atoms": "Ge2–Ge5", "group": "GeH₃, which leaves", "length_ang": 2.438, "bond_order": 0.9, "charge": 0.28}, {"atoms": "Ge2–O1", "group": "OH", "length_ang": 1.818, "bond_order": 0.72, "charge": -0.86, "hydrogen_bonds_accepted": 1, "angle_from_the_leaving_atom": 121}, {"atoms": "Ge2–O3", "group": "OH", "length_ang": 1.801, "bond_order": 0.76, "charge": -0.88, "hydrogen_bonds_accepted": 0, "angle_from_the_leaving_atom": 125}, {"atoms": "Ge2–F4", "group": "F", "length_ang": 1.866, "bond_order": 0.49, "charge": -0.62, "hydrogen_bonds_accepted": 1, "angle_from_the_leaving_atom": 100}, {"atoms": "Ge2–O6", "group": "O(O)", "length_ang": 2.282, "bond_order": 0.26, "charge": -0.47, "hydrogen_bonds_accepted": 1, "angle_from_the_leaving_atom": 82}], "other_changing_bonds": [{"atoms": "O6–H25", "length_ang": 1.31, "bond_order": 0.34}, {"atoms": "O12–H25", "length_ang": 1.13, "bond_order": 0.5}]}, {"point": "intermediate 1", "what": "an adduct", "molecules": "Ge₂C₂H₉O₅F + 3 H₂O", "free_energy_at_25_C_kJ_per_mol": {"ωB97M-V": 32.2, "PBE0-D3(BJ)": 35.6, "r²SCAN-D4": 25.1, "LC-ωPBE-D3(BJ)": 37.3, "ωB97M-V in C-PCM": 27.5}, "energy_without_thermal_terms_by_ωB97M-V_kJ_per_mol": -29.3, "centre": "Ge2", "centre's_charge": 1.35, "centre's_neighbours": [{"atoms": "Ge2–Ge5", "group": "GeH₃, which leaves", "length_ang": 2.436, "bond_order": 0.91, "charge": 0.29}, {"atoms": "Ge2–O1", "group": "OH", "length_ang": 1.802, "bond_order": 0.77, "charge": -0.87, "hydrogen_bonds_accepted": 0, "angle_from_the_leaving_atom": 130}, {"atoms": "Ge2–O3", "group": "OH₂", "length_ang": 2.079, "bond_order": 0.37, "charge": -0.72, "hydrogen_bonds_accepted": 0, "angle_from_the_leaving_atom": 94}, {"atoms": "Ge2–F4", "group": "F", "length_ang": 1.865, "bond_order": 0.5, "charge": -0.64, "hydrogen_bonds_accepted": 0, "angle_from_the_leaving_atom": 97}, {"atoms": "Ge2–O6", "group": "O(O)", "length_ang": 1.902, "bond_order": 0.57, "charge": -0.47, "hydrogen_bonds_accepted": 1, "angle_from_the_leaving_atom": 117}]}, {"point": "saddle 2", "what": "Between the two ends of its descents, Ge2–O10 forms.", "unstable_mode_per_cm": "66i", "that_mode_mostly_changes": ["Ge2–O10"], "free_energy_at_25_C_kJ_per_mol": {"ωB97M-V": 56.2, "PBE0-D3(BJ)": 60.0, "r²SCAN-D4": 46.9, "LC-ωPBE-D3(BJ)": 61.8, "ωB97M-V in C-PCM": 51.6}, "energy_without_thermal_terms_by_ωB97M-V_kJ_per_mol": -7.7, "centre": "Ge2", "centre's_charge": 1.34, "centre's_neighbours": [{"atoms": "Ge2–Ge5", "group": "GeH₃, which leaves", "length_ang": 2.439, "bond_order": 0.9, "charge": 0.26}, {"atoms": "Ge2–O1", "group": "OH₂", "length_ang": 2.06, "bond_order": 0.39, "charge": -0.71, "hydrogen_bonds_accepted": 0, "angle_from_the_leaving_atom": 98}, {"atoms": "Ge2–O3", "group": "OH", "length_ang": 1.832, "bond_order": 0.69, "charge": -0.84, "hydrogen_bonds_accepted": 1, "angle_from_the_leaving_atom": 114}, {"atoms": "Ge2–F4", "group": "F", "length_ang": 1.851, "bond_order": 0.52, "charge": -0.63, "hydrogen_bonds_accepted": 0, "angle_from_the_leaving_atom": 104}, {"atoms": "Ge2–O6", "group": "O(O)", "length_ang": 1.932, "bond_order": 0.57, "charge": -0.47, "hydrogen_bonds_accepted": 1, "angle_from_the_leaving_atom": 102}, {"atoms": "Ge2–O10", "group": "O(C)", "length_ang": 2.648, "bond_order": 0.1, "charge": -0.55, "hydrogen_bonds_accepted": 0, "angle_from_the_leaving_atom": 167}]}, {"point": "intermediate 2", "what": "an adduct", "molecules": "Ge₂C₂H₉O₅F + 3 H₂O", "free_energy_at_25_C_kJ_per_mol": {"ωB97M-V": 46.1, "PBE0-D3(BJ)": 49.4, "r²SCAN-D4": 33.6, "LC-ωPBE-D3(BJ)": 53.2, "ωB97M-V in C-PCM": 40.4}, "energy_without_thermal_terms_by_ωB97M-V_kJ_per_mol": -20.6, "centre": "Ge2", "centre's_charge": 1.34, "centre's_neighbours": [{"atoms": "Ge2–Ge5", "group": "GeH₃, which leaves", "length_ang": 2.453, "bond_order": 0.88, "charge": 0.23}, {"atoms": "Ge2–O1", "group": "OH₂", "length_ang": 2.084, "bond_order": 0.37, "charge": -0.71, "hydrogen_bonds_accepted": 0, "angle_from_the_leaving_atom": 96}, {"atoms": "Ge2–O3", "group": "OH", "length_ang": 1.852, "bond_order": 0.64, "charge": -0.86, "hydrogen_bonds_accepted": 1, "angle_from_the_leaving_atom": 107}, {"atoms": "Ge2–F4", "group": "F", "length_ang": 1.859, "bond_order": 0.5, "charge": -0.64, "hydrogen_bonds_accepted": 0, "angle_from_the_leaving_atom": 99}, {"atoms": "Ge2–O6", "group": "O(O)", "length_ang": 1.999, "bond_order": 0.49, "charge": -0.48, "hydrogen_bonds_accepted": 1, "angle_from_the_leaving_atom": 91}, {"atoms": "Ge2–O10", "group": "O(C)", "length_ang": 2.101, "bond_order": 0.33, "charge": -0.51, "hydrogen_bonds_accepted": 0, "angle_from_the_leaving_atom": 166}]}, {"point": "saddle 3", "what": "Between the two ends of its descents, Ge5–O6 forms, Ge2–Ge5 breaks and O6–O7 breaks.", "unstable_mode_per_cm": "549i", "that_mode_mostly_changes": ["O6–O7", "Ge5–O6"], "free_energy_at_25_C_kJ_per_mol": {"ωB97M-V": 108.5, "PBE0-D3(BJ)": 95.0, "r²SCAN-D4": 50.8, "LC-ωPBE-D3(BJ)": 133.0, "ωB97M-V in C-PCM": 100.8}, "energy_without_thermal_terms_by_ωB97M-V_kJ_per_mol": 43.9, "centre": "Ge2", "centre's_charge": 1.47, "centre's_neighbours": [{"atoms": "Ge2–Ge5", "group": "GeH₃, which leaves", "length_ang": 2.57, "bond_order": 0.63, "charge": 0.25}, {"atoms": "Ge2–O1", "group": "OH₂", "length_ang": 2.061, "bond_order": 0.37, "charge": -0.71, "hydrogen_bonds_accepted": 0, "angle_from_the_leaving_atom": 94}, {"atoms": "Ge2–O3", "group": "OH", "length_ang": 1.832, "bond_order": 0.67, "charge": -0.84, "hydrogen_bonds_accepted": 1, "angle_from_the_leaving_atom": 111}, {"atoms": "Ge2–F4", "group": "F", "length_ang": 1.853, "bond_order": 0.5, "charge": -0.64, "hydrogen_bonds_accepted": 0, "angle_from_the_leaving_atom": 97}, {"atoms": "Ge2–O6", "group": "O(O)", "length_ang": 1.855, "bond_order": 0.62, "charge": -0.5, "hydrogen_bonds_accepted": 1, "angle_from_the_leaving_atom": 70}, {"atoms": "Ge2–O10", "group": "O(C)", "length_ang": 1.997, "bond_order": 0.41, "charge": -0.55, "hydrogen_bonds_accepted": 0, "angle_from_the_leaving_atom": 152}], "other_changing_bonds": [{"atoms": "Ge5–O6", "length_ang": 2.616, "bond_order": 0.22}, {"atoms": "O6–O7", "length_ang": 1.725, "bond_order": 0.63}]}, {"point": "the products' complex", "molecules": "Ge₂H₅O₃F + C₂H₄O₂ + 3 H₂O", "free_energy_at_25_C_kJ_per_mol": {"ωB97M-V": -347.4, "PBE0-D3(BJ)": -338.4, "r²SCAN-D4": -343.4, "LC-ωPBE-D3(BJ)": -350.4, "ωB97M-V in C-PCM": -346.2}, "energy_without_thermal_terms_by_ωB97M-V_kJ_per_mol": -413.7, "centre": "Ge2", "centre's_charge": 1.83, "centre's_neighbours": [{"atoms": "Ge2–Ge5", "group": "GeH₃(O), which leaves", "length_ang": 3.265, "bond_order": 0, "charge": 0.82}, {"atoms": "Ge2–O1", "group": "OH", "length_ang": 1.765, "bond_order": 0.8, "charge": -0.87, "hydrogen_bonds_accepted": 0}, {"atoms": "Ge2–O3", "group": "OH", "length_ang": 1.756, "bond_order": 0.82, "charge": -0.88, "hydrogen_bonds_accepted": 0}, {"atoms": "Ge2–F4", "group": "F", "length_ang": 1.761, "bond_order": 0.62, "charge": -0.58, "hydrogen_bonds_accepted": 0}, {"atoms": "Ge2–O6", "group": "O(Ge)", "length_ang": 1.754, "bond_order": 0.79, "charge": -0.92, "hydrogen_bonds_accepted": 1}]}], "barrier": {"at_25_C_kJ_per_mol": {"ωB97M-V": 108.5, "PBE0-D3(BJ)": 95.0, "r²SCAN-D4": 50.8, "LC-ωPBE-D3(BJ)": 133.0, "ωB97M-V in C-PCM": 100.8}, "range_over_the_methods_kJ_per_mol": 82.2, "that_range_as_percent_of_ωB97M-V's_barrier": 76, "by_ωB97M-V_it_runs": "from the separate reactants to saddle 3", "its_parts_by_ωB97M-V_kJ_per_mol": {"energy_in_a_vacuum": 12.6, "the_continuum": 31.3, "zero_point_energy": 6.6, "thermal_enthalpy": -1.2, "minus_T_times_entropy": 59.3}, "the_same_rise_by_the_structures'_B3LYP-D4_kJ_per_mol": 91.1}, "rates": [{"celsius": 25, "barrier_by_ωB97M-V_kJ_per_mol": 108.5, "log10_of_the_rate_per_second_with_1_mol_per_L_of_etchant": {"ωB97M-V": -6.2, "PBE0-D3(BJ)": -3.9, "r²SCAN-D4": 3.9, "LC-ωPBE-D3(BJ)": -10.5, "ωB97M-V in C-PCM": -4.9}, "log10_of_the_dilute_rate_constant_from_the_separate_reactants_by_ωB97M-V_L_per_mol_s": -6.2}, {"celsius": 80, "barrier_by_ωB97M-V_kJ_per_mol": 119.5, "log10_of_the_rate_per_second_with_1_mol_per_L_of_etchant": {"ωB97M-V": -4.8, "PBE0-D3(BJ)": -2.8, "r²SCAN-D4": 3.7, "LC-ωPBE-D3(BJ)": -8.4, "ωB97M-V in C-PCM": -3.7}}], "another_path": {"mechanism": "oxidation in several steps", "points": ["the reactants' complex", "saddle 1", "intermediate 1", {"point": "saddle 4", "what": "Between the two ends of its descents, Ge5–O6 forms, Ge2–Ge5 breaks, O6–O7 breaks, H14 moves from O1 to O11 and H27 moves from O11 to O7.", "unstable_mode_per_cm": "473i", "that_mode_mostly_changes": ["O6–O7", "Ge5–O6"], "free_energy_at_25_C_kJ_per_mol": {"ωB97M-V": 109.4, "PBE0-D3(BJ)": 88.3, "r²SCAN-D4": 50.9, "LC-ωPBE-D3(BJ)": 133.2, "ωB97M-V in C-PCM": 109.1}, "energy_without_thermal_terms_by_ωB97M-V_kJ_per_mol": 52.3, "centre": "Ge2", "centre's_charge": 1.47, "centre's_neighbours": [{"atoms": "Ge2–Ge5", "group": "GeH₃(O), which leaves", "length_ang": 2.577, "bond_order": 0.61, "charge": 0.37}, {"atoms": "Ge2–O1", "group": "OH₂", "length_ang": 1.892, "bond_order": 0.55, "charge": -0.7, "hydrogen_bonds_accepted": 0, "angle_from_the_leaving_atom": 119}, {"atoms": "Ge2–O3", "group": "OH", "length_ang": 1.779, "bond_order": 0.8, "charge": -0.88, "hydrogen_bonds_accepted": 0, "angle_from_the_leaving_atom": 134}, {"atoms": "Ge2–F4", "group": "F", "length_ang": 1.85, "bond_order": 0.49, "charge": -0.6, "hydrogen_bonds_accepted": 1, "angle_from_the_leaving_atom": 96}, {"atoms": "Ge2–O6", "group": "O(Ge)(O)", "length_ang": 1.881, "bond_order": 0.64, "charge": -0.55, "hydrogen_bonds_accepted": 0, "angle_from_the_leaving_atom": 64}], "other_changing_bonds": [{"atoms": "O1–H14", "length_ang": 1.027, "bond_order": 0.65}, {"atoms": "Ge5–O6", "length_ang": 2.429, "bond_order": 0.26}, {"atoms": "O6–O7", "length_ang": 1.726, "bond_order": 0.6}, {"atoms": "O11–H14", "length_ang": 1.542, "bond_order": 0.18}], "other_imaginary_modes_counted_as_real_per_cm": ["13i"]}, "the products' complex"], "barrier_at_25_C_kJ_per_mol": {"ωB97M-V": 109.4, "PBE0-D3(BJ)": 88.3, "r²SCAN-D4": 50.9, "LC-ωPBE-D3(BJ)": 133.2, "ωB97M-V in C-PCM": 109.1}}, "a_third_path": {"mechanism": "oxidation in several steps", "points": ["the reactants' complex", {"point": "saddle 5", "what": "Between the two ends of its descents, Ge2–O6 forms and H27 moves from O6 to O11.", "unstable_mode_per_cm": "332i", "that_mode_mostly_changes": ["O11–H27", "O6–H27"], "free_energy_at_25_C_kJ_per_mol": {"ωB97M-V": 37.9, "PBE0-D3(BJ)": 37.1, "r²SCAN-D4": 26.7, "LC-ωPBE-D3(BJ)": 39.5, "ωB97M-V in C-PCM": 32.6}, "energy_without_thermal_terms_by_ωB97M-V_kJ_per_mol": -16.9, "note": "By ωB97M-V, with the thermal terms, it lies under a neighbouring minimum, and so is no barrier from that side.", "centre": "Ge2", "centre's_charge": 1.37, "centre's_neighbours": [{"atoms": "Ge2–Ge5", "group": "GeH₃, which leaves", "length_ang": 2.442, "bond_order": 0.9, "charge": 0.28}, {"atoms": "Ge2–O1", "group": "OH", "length_ang": 1.817, "bond_order": 0.71, "charge": -0.84, "hydrogen_bonds_accepted": 1, "angle_from_the_leaving_atom": 124}, {"atoms": "Ge2–O3", "group": "OH", "length_ang": 1.817, "bond_order": 0.71, "charge": -0.84, "hydrogen_bonds_accepted": 1, "angle_from_the_leaving_atom": 122}, {"atoms": "Ge2–F4", "group": "F", "length_ang": 1.858, "bond_order": 0.51, "charge": -0.64, "hydrogen_bonds_accepted": 0, "angle_from_the_leaving_atom": 99}, {"atoms": "Ge2–O6", "group": "OH(O)", "length_ang": 2.215, "bond_order": 0.27, "charge": -0.4, "hydrogen_bonds_accepted": 0, "angle_from_the_leaving_atom": 89}], "other_changing_bonds": [{"atoms": "O6–H27", "length_ang": 1.162, "bond_order": 0.47}, {"atoms": "O11–H27", "length_ang": 1.263, "bond_order": 0.37}]}, {"point": "intermediate 3", "what": "an adduct", "molecules": "Ge₂C₂H₈O₅F⁻ + H₃O⁺ + 2 H₂O", "free_energy_at_25_C_kJ_per_mol": {"ωB97M-V": 46.1, "PBE0-D3(BJ)": 43.5, "r²SCAN-D4": 32.1, "LC-ωPBE-D3(BJ)": 46.9, "ωB97M-V in C-PCM": 43.1}, "energy_without_thermal_terms_by_ωB97M-V_kJ_per_mol": -20.5, "centre": "Ge2", "centre's_charge": 1.37, "centre's_neighbours": [{"atoms": "Ge2–Ge5", "group": "GeH₃, which leaves", "length_ang": 2.441, "bond_order": 0.9, "charge": 0.26}, {"atoms": "Ge2–O1", "group": "OH", "length_ang": 1.827, "bond_order": 0.7, "charge": -0.84, "hydrogen_bonds_accepted": 1, "angle_from_the_leaving_atom": 125}, {"atoms": "Ge2–O3", "group": "OH", "length_ang": 1.828, "bond_order": 0.7, "charge": -0.84, "hydrogen_bonds_accepted": 1, "angle_from_the_leaving_atom": 122}, {"atoms": "Ge2–F4", "group": "F", "length_ang": 1.898, "bond_order": 0.46, "charge": -0.67, "hydrogen_bonds_accepted": 0, "angle_from_the_leaving_atom": 95}, {"atoms": "Ge2–O6", "group": "O(O)", "length_ang": 2.043, "bond_order": 0.4, "charge": -0.48, "hydrogen_bonds_accepted": 1, "angle_from_the_leaving_atom": 95}]}, {"point": "saddle 6", "what": "Between the two ends of its descents, Ge2–O7 forms, Ge5–O6 forms, Ge2–Ge5 breaks and O6–O7 breaks.", "unstable_mode_per_cm": "482i", "that_mode_mostly_changes": ["O6–O7", "Ge5–O6"], "free_energy_at_25_C_kJ_per_mol": {"ωB97M-V": 114.8, "PBE0-D3(BJ)": 89.9, "r²SCAN-D4": 50.7, "LC-ωPBE-D3(BJ)": 137.3, "ωB97M-V in C-PCM": 110.8}, "energy_without_thermal_terms_by_ωB97M-V_kJ_per_mol": 51.0, "centre": "Ge2", "centre's_charge": 1.47, "centre's_neighbours": [{"atoms": "Ge2–Ge5", "group": "GeH₃(O), which leaves", "length_ang": 2.578, "bond_order": 0.61, "charge": 0.35}, {"atoms": "Ge2–O1", "group": "OH", "length_ang": 1.815, "bond_order": 0.7, "charge": -0.84, "hydrogen_bonds_accepted": 1, "angle_from_the_leaving_atom": 125}, {"atoms": "Ge2–O3", "group": "OH", "length_ang": 1.802, "bond_order": 0.73, "charge": -0.85, "hydrogen_bonds_accepted": 1, "angle_from_the_leaving_atom": 124}, {"atoms": "Ge2–F4", "group": "F", "length_ang": 1.874, "bond_order": 0.46, "charge": -0.59, "hydrogen_bonds_accepted": 1, "angle_from_the_leaving_atom": 95}, {"atoms": "Ge2–O6", "group": "O(Ge)(O)", "length_ang": 1.878, "bond_order": 0.63, "charge": -0.55, "hydrogen_bonds_accepted": 0, "angle_from_the_leaving_atom": 64}, {"atoms": "Ge2–O7", "group": "O(C)(O)", "length_ang": 3.267, "bond_order": 0.07, "charge": -0.4, "hydrogen_bonds_accepted": 0, "angle_from_the_leaving_atom": 88}], "other_changing_bonds": [{"atoms": "Ge5–O6", "length_ang": 2.42, "bond_order": 0.26}, {"atoms": "O6–O7", "length_ang": 1.735, "bond_order": 0.6}]}, "the products' complex"], "barrier_at_25_C_kJ_per_mol": {"ωB97M-V": 114.8, "PBE0-D3(BJ)": 89.9, "r²SCAN-D4": 50.7, "LC-ωPBE-D3(BJ)": 137.3, "ωB97M-V in C-PCM": 110.8}}, "net_reaction": {"about": "That bond's reaction with the neutral reagent, between separate molecules in the continuum with no explicit water, each at 1 mol/L but for water, which is pure. The path's own products may differ from these, as by taking up water. Against eight measured equilibria, ωB97M-V's net reactions are 28 kJ/mol (109%) too favourable for the four in which HF replaces a borate's OH, and 6 (47%) off on average for the rest.", "smiles": "CC(=O)OO + [OH][Ge]([OH])([F])[GeH3] >> CC(=O)O + [OH][Ge]([OH])([F])[O][GeH3]", "free_energy_at_25_C_kJ_per_mol": {"ωB97M-V": -355.6, "PBE0-D3(BJ)": -339.2, "r²SCAN-D4": -342.0, "LC-ωPBE-D3(BJ)": -358.3, "CCSD(T)": -362.9, "ωB97M-V in C-PCM": -357.3}, "energy_without_thermal_terms_by_ωB97M-V_kJ_per_mol": -361.8}, "other_saddles_or_held_points": {"about": "These are the structures' own B3LYP-D4 energies, with no thermal terms, above the reactants' complex. None is on the paths above.", "list": [{"between": ["the reactants' complex", "intermediate 2"], "is_a_saddle": true, "energy_kJ_per_mol": 73.4, "changing_bonds_ang": ["O–H 1.02", "Ge–O 2.67", "Ge–O 2.19", "O–H 1.55"]}]}, "starts_in_the_search": 7232, "series": ["Ge–GeH₃, with OH or F on the centre, in which what changes is the number of F groups on the centre", "Ge(OH)₂F–GeH₃ with each etchant"], "structures_ang": {"the separate cluster": ["O 2.155 -0.549 -0.336", "Ge 0.568 0.272 -0.452", "O 1.123 1.946 -0.140", "F 0.246 0.279 -2.225", "Ge -1.378 -0.630 0.718", "H 2.073 -1.516 -0.297", "H 0.387 2.571 -0.043", "H -1.599 -2.041 0.162", "H -1.027 -0.641 2.210", "H -2.547 0.309 0.402"], "the reactants' complex": ["O -1.673 1.267 0.507", "Ge -1.422 0.728 -1.186", "O 0.336 0.747 -1.538", "F -1.925 2.186 -2.105", "Ge -2.747 -1.234 -1.774", "O -1.321 -0.580 2.317", "O 0.109 -0.557 2.318", "C 0.661 -1.336 1.361", "C 2.156 -1.276 1.424", "O 0.005 -1.975 0.563", "O -0.089 3.262 1.316", "O 2.046 2.162 0.046", "O 1.133 -1.817 -2.005", "H -1.101 2.037 0.799", "H 0.670 -0.161 -1.770", "H -3.941 -0.728 -2.592", "H -3.186 -1.877 -0.454", "H -1.841 -2.156 -2.595", "H -1.530 0.139 1.634", "H 2.543 -2.303 1.491", "H 2.511 -0.678 2.271", "H 2.515 -0.837 0.480", "H 0.766 2.919 0.950", "H 0.014 3.235 2.280", "H 2.539 1.539 0.599", "H 1.472 1.597 -0.529", "H 0.531 -2.195 -2.666", "H 0.770 -2.111 -1.143"], "saddle 1": ["O 0.683 0.727 -1.578", "Ge 0.288 -1.047 -1.647", "O -1.494 -1.305 -1.683", "F 0.378 -1.161 -3.507", "Ge 1.936 -2.742 -1.051", "O 0.114 -0.872 0.621", "O -1.164 -0.319 0.980", "C -1.437 -0.408 2.301", "C -2.765 0.221 2.602", "O -0.678 -0.902 3.108", "O 0.239 2.784 2.362", "O 1.548 1.067 0.874", "O 1.209 1.341 -4.268", "H 0.893 1.087 -2.470", "H -1.887 -1.172 -0.804", "H 2.779 -3.050 -2.297", "H 1.170 -3.987 -0.580", "H 2.807 -2.175 0.079", "H 0.884 0.421 -4.343", "H -3.290 -0.395 3.345", "H -2.576 1.212 3.046", "H -3.377 0.344 1.700", "H 1.400 1.291 -0.086", "H 0.532 2.738 3.287", "H 0.924 0.124 0.881", "H 1.058 1.751 1.434", "H -0.702 2.545 2.390", "H 0.529 1.882 -4.698"], "intermediate 1": ["O -2.363 -1.635 0.487", "Ge -1.457 -0.083 0.359", "O -0.302 -0.925 1.868", "F -2.380 0.386 -1.193", "Ge -1.802 2.023 1.535", "O 0.179 -0.301 -0.586", "O 0.282 0.543 -1.736", "C 1.089 1.607 -1.532", "C 1.174 2.445 -2.771", "O 1.643 1.843 -0.477", "O 0.782 -2.931 -1.251", "O 0.466 -3.424 1.419", "O 1.844 0.627 2.032", "H -3.052 -1.658 -0.196", "H -0.031 -1.883 1.721", "H -3.309 2.161 1.799", "H -1.005 2.013 2.845", "H -1.313 3.131 0.592", "H 0.541 -0.399 2.001", "H 2.231 2.673 -2.969", "H 0.718 1.950 -3.637", "H 0.649 3.393 -2.571", "H 0.075 -3.289 -1.810", "H 0.551 -1.983 -1.128", "H -0.252 -4.053 1.583", "H 0.564 -3.387 0.434", "H 1.793 1.009 1.127", "H 2.685 0.146 2.055"], "saddle 2": ["O 0.810 1.078 -0.408", "Ge -0.353 -0.601 -0.141", "O -1.438 0.218 -1.369", "F -1.776 -1.624 0.451", "Ge 1.174 -2.246 -1.097", "O 0.274 -0.495 1.684", "O -0.694 -0.347 2.720", "C -1.630 0.580 2.445", "C -2.572 0.781 3.587", "O -1.667 1.138 1.364", "O -0.426 0.256 -3.906", "O 2.401 1.273 1.756", "O 1.916 1.057 -2.791", "H 1.277 1.083 -1.305", "H -2.312 -0.203 -1.345", "H 0.894 -2.348 -2.604", "H 0.922 -3.600 -0.412", "H 2.617 -1.780 -0.852", "H 1.135 0.731 -3.310", "H -3.583 0.503 3.254", "H -2.287 0.183 4.461", "H -2.578 1.850 3.846", "H 1.505 1.210 0.293", "H -0.852 0.197 -3.014", "H 1.789 0.573 2.065", "H 3.270 0.846 1.701", "H -0.388 -0.659 -4.225", "H 2.575 0.348 -2.848"], "intermediate 2": ["O 0.543 1.040 -0.180", "Ge -0.506 -0.759 -0.104", "O -1.481 -0.054 -1.512", "F -1.784 -2.071 0.212", "Ge 1.261 -2.148 -1.090", "O 0.258 -1.026 1.724", "O -0.468 -0.398 2.792", "C -1.479 0.328 2.360", "C -2.260 1.009 3.423", "O -1.724 0.406 1.150", "O -0.151 -0.075 -3.873", "O 2.517 0.609 1.606", "O 1.539 1.603 -2.564", "H 0.911 1.264 -1.091", "H -2.318 -0.539 -1.590", "H 0.668 -2.867 -2.317", "H 1.751 -3.200 -0.078", "H 2.444 -1.270 -1.532", "H 0.990 1.023 -3.154", "H -1.854 0.793 4.418", "H -2.239 2.092 3.227", "H -3.305 0.670 3.354", "H 1.322 1.022 0.438", "H -0.684 -0.142 -3.037", "H 2.569 1.224 2.354", "H 1.897 -0.094 1.894", "H 0.244 -0.952 -3.988", "H 1.341 2.510 -2.841"], "saddle 3": ["O 0.464 1.141 -0.191", "Ge -0.743 -0.529 -0.193", "O -1.449 0.239 -1.699", "F -2.085 -1.807 -0.205", "Ge 1.189 -2.121 -0.777", "O 0.038 -1.159 1.367", "O -0.738 -0.506 2.762", "C -1.627 0.311 2.336", "C -2.440 1.032 3.363", "O -1.835 0.523 1.106", "O 0.089 0.379 -3.958", "O 2.050 0.759 1.950", "O 2.010 1.349 -2.313", "H 1.051 1.222 -1.010", "H -2.233 -0.273 -1.960", "H 1.066 -2.124 -2.318", "H 0.988 -3.550 -0.251", "H 2.562 -1.562 -0.377", "H 2.739 0.716 -2.224", "H -2.144 0.748 4.379", "H -2.304 2.114 3.212", "H -3.501 0.793 3.192", "H 1.092 1.122 0.583", "H -0.501 0.279 -3.169", "H 1.611 -0.114 1.970", "H 2.966 0.575 1.692", "H 0.265 -0.528 -4.253", "H 1.419 0.971 -3.015"], "the products' complex": ["O -2.443 0.287 -0.995", "Ge -2.071 -0.992 0.163", "O -1.478 -2.500 -0.513", "F -3.650 -1.413 0.820", "Ge -1.024 1.118 2.424", "O -1.060 -0.477 1.501", "O 1.901 1.183 -0.283", "C 0.850 1.596 -0.944", "C 0.542 3.053 -0.778", "O 0.173 0.852 -1.667", "O 0.497 -1.803 -2.212", "O 1.158 -2.034 1.985", "O 2.445 -1.326 -0.312", "H -1.605 0.656 -1.359", "H -0.759 -2.331 -1.182", "H -1.610 2.186 1.494", "H -1.871 0.886 3.681", "H 0.464 1.316 2.726", "H 0.883 -2.963 2.015", "H 0.680 3.359 0.268", "H -0.478 3.272 -1.116", "H 1.256 3.626 -1.393", "H 0.403 -0.821 -2.138", "H 0.467 -2.015 -3.157", "H 2.018 -1.653 0.522", "H 0.324 -1.525 1.848", "H 1.903 -1.707 -1.036", "H 2.084 0.170 -0.363"], "saddle 4": ["O 0.307 0.995 1.208", "Ge -0.870 -0.404 0.718", "O -0.316 -1.840 1.609", "F -2.040 0.125 2.048", "Ge -2.488 -0.044 -1.255", "O -0.178 -0.750 -0.997", "O 1.396 -1.216 -1.530", "C 1.768 -2.404 -1.124", "C 3.109 -2.816 -1.689", "O 1.135 -3.115 -0.342", "O 2.436 1.040 -0.227", "O -3.240 2.579 1.792", "O -0.711 3.317 1.194", "H 1.176 1.024 0.661", "H 0.192 -2.397 0.970", "H -2.724 -1.282 -2.125", "H -3.758 0.261 -0.429", "H -2.075 1.192 -2.060", "H -0.686 3.696 0.301", "H 3.147 -3.910 -1.775", "H 3.885 -2.493 -0.975", "H 3.308 -2.342 -2.658", "H -0.106 1.952 1.194", "H 3.244 0.848 0.275", "H -2.957 1.657 1.962", "H -3.564 2.909 2.644", "H 2.282 0.249 -0.785", "H -1.674 3.168 1.395"], "saddle 5": ["O -0.853 1.283 2.093", "Ge 0.025 -0.278 1.783", "O -1.030 -1.455 0.887", "F -0.413 -0.990 3.442", "Ge 2.450 -0.538 1.904", "O 0.249 0.701 -0.193", "O 1.000 -0.191 -1.017", "C 1.953 0.446 -1.752", "C 2.784 -0.562 -2.486", "O 2.091 1.647 -1.763", "O -1.764 1.137 -1.473", "O -2.993 2.192 0.643", "O -2.365 -1.457 -1.490", "H -2.269 1.852 1.226", "H -1.377 -2.116 1.508", "H 3.118 0.575 1.089", "H 2.828 -0.446 3.389", "H 2.792 -1.923 1.339", "H -3.287 -1.704 -1.320", "H 2.258 -1.517 -2.606", "H 3.073 -0.149 -3.461", "H 3.697 -0.733 -1.892", "H -1.086 1.340 3.035", "H -2.123 0.213 -1.596", "H -3.790 1.718 0.925", "H -2.352 1.562 -0.785", "H -0.706 0.921 -0.817", "H -1.910 -1.527 -0.614"], "intermediate 3": ["O -0.808 1.352 1.949", "Ge 0.067 -0.221 1.640", "O -1.003 -1.518 0.921", "F -0.394 -0.814 3.383", "Ge 2.464 -0.566 1.945", "O 0.249 0.563 -0.238", "O 1.007 -0.380 -1.004", "C 1.959 0.204 -1.766", "C 2.767 -0.841 -2.478", "O 2.123 1.403 -1.831", "O -1.907 1.002 -1.500", "O -2.865 2.312 0.476", "O -2.718 -1.394 -1.146", "H -2.124 2.019 1.072", "H -1.302 -2.110 1.630", "H 2.771 -2.049 1.682", "H 3.256 0.322 0.975", "H 2.810 -0.210 3.400", "H -3.624 -1.478 -0.811", "H 2.954 -0.509 -3.508", "H 3.736 -0.923 -1.959", "H 2.273 -1.820 -2.470", "H -1.063 1.383 2.885", "H -2.344 0.072 -1.445", "H -2.784 3.277 0.412", "H -2.388 1.586 -0.805", "H -0.984 0.846 -1.055", "H -2.127 -1.509 -0.353"], "saddle 6": ["O -0.295 -1.703 -0.492", "Ge -0.734 0.031 -0.801", "O -0.428 1.033 0.665", "F -2.517 -0.294 -0.324", "Ge -1.295 1.019 -3.115", "O 0.722 0.568 -1.858", "O 2.422 0.453 -1.529", "C 2.824 1.225 -0.563", "C 4.331 1.253 -0.413", "O 2.092 1.896 0.174", "O -1.194 -3.164 1.584", "O -2.829 -1.292 2.067", "O -1.300 0.420 3.109", "H -0.805 -2.718 0.784", "H 0.471 1.435 0.553", "H -2.838 0.919 -3.039", "H -0.895 2.492 -3.259", "H -0.790 0.156 -4.277", "H -1.750 1.188 3.494", "H 4.585 1.155 0.652", "H 4.823 0.466 -0.998", "H 4.683 2.237 -0.763", "H 0.592 -1.896 -0.836", "H -2.220 -2.125 1.946", "H -2.255 -0.593 2.593", "H -2.881 -0.907 1.148", "H -1.598 -3.984 1.260", "H -0.922 0.731 2.238"]}, "run_times": ["search by a learned potential (OrbMol-v2) plus a model of solvation (28 atoms): 591 s on 32 vCPUs (Intel Xeon).", "convergence of saddles, with the descents to their ends, by B3LYP-D4 in C-PCM water, in PySCF, 8 runs (28 atoms): 755 to 1,567 s each on 16 vCPUs (AMD EPYC, Intel Xeon).", "relaxation of the lowest candidates by B3LYP-D4 in C-PCM water, in PySCF, 6 runs (28 atoms): 168 to 2,808 s each on 16 vCPUs (AMD EPYC, Intel Xeon).", "vibrations by B3LYP-D4 in C-PCM water, in PySCF, 12 runs (28 atoms): 670 to 1,187 s each on 32 vCPUs (AMD EPYC).", "def2-TZVPD single points in PySCF, in four functionals in SMD water, and in ωB97M-V also in C-PCM and a vacuum, 12 runs (28 atoms): 523 to 1,247 s each on 8 vCPUs (AMD EPYC, Intel Xeon).", "search by a learned potential (OrbMol-v2) plus a model of solvation, 3 runs (8 to 10 atoms): 22 to 279 s each on 4 vCPUs (AMD EPYC).", "relaxation of the lowest candidates by B3LYP-D4 in C-PCM water, in PySCF, 5 runs (8 to 18 atoms): 30 to 394 s each on 4 vCPUs (AMD EPYC).", "vibrations by B3LYP-D4 in C-PCM water, in PySCF, 4 runs (8 to 11 atoms): 50 to 235 s each on 4 vCPUs (AMD EPYC).", "search by a learned potential (OrbMol-v2) plus a model of solvation, 2 runs (11 to 18 atoms): 97 to 634 s each on 16 vCPUs (AMD EPYC).", "vibrations by B3LYP-D4 in C-PCM water, in PySCF (18 atoms): 214 s on 16 vCPUs (AMD EPYC).", "def2-TZVPD single points in PySCF, in four functionals in SMD water, and in ωB97M-V also in C-PCM and a vacuum, 5 runs (8 to 18 atoms): 44 to 325 s each on 4 vCPUs (AMD EPYC)."]}